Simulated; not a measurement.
{"material": "amorphous Sc₀.₉Ti₀.₁O₁.₅₅ on GaN", "family": "amorphous insulators on GaN and silicon carbide", "design": {"channel": "GaN", "host": "Sc", "guest": "Ti", "share": 0.1, "nitrogen": 0}, "what": "one cell of amorphous Sc₀.₉Ti₀.₁O₁.₅₅", "formula": "Sc38Ti4O65", "method": "Quenched from the melt with the learned potential PET-MAD, which also gave the vibrations, and relaxed with its cell in r²SCAN (our DFT code). The gap with vibrations is from one snapshot, so its difference from the gap at rest is noisy. A gap is at Γ. It passes over one filled level for every 20 anions, and up to as many empty ones that are spread over fewer than ten atoms. Our DFT code is version 0.2.0, and VASP is version 6.6.1, in our patched build r10. PET-MAD gives forces in two ways, as the gradient of its energy and by a quicker direct prediction, which needn't agree with it. This cell was quenched with the gradient, and the glasses in the method's own check against measurements with the direct forces. The optical permittivity is from r²SCAN in VASP.", "check_against_measurements": {"summary": "Barriers for holes were compared with 18 photoemission values from three groups, mostly of simple oxides on GaN. A change of insulator within one group's values was 0.63 eV off, against 1.03 eV for predicting no change, but among the metal oxides alone it was hardly better than predicting no change. Barriers for electrons failed the same check (1.6 eV off, no better than no change), and oxynitrides, the interface's own dipole and the other properties are unchecked.", "properties": {"barrier for holes": {"bar": "missed, with an error in a change of 0.63 eV, where 0.5 was allowed and predicting no change gives 1.03", "least_change_taken_as_resolved": "0.65 eV"}}, "failed": {"barrier for electrons": "an error in a change of 1.63 eV, against a bar of 0.50 and 1.60 for predicting no change"}}, "known_limit": "Against 12 measured cases on GaN and SiC, ten of this method's conduction edges were within about 0.8 eV, as often high as low. MgO's was about 3 eV too low, and that of an oxide of Al and Ti 1.5 eV too high. So a change in the barrier for electrons between insulators was no better than predicting none.", "caveats": ["By our own rule, a cell is partly crystallised if its cations' strongest Bragg peak is over half a perfect crystal's. Glassy ones have 0.15 to 0.4 of it, and some lie between.", "The hybrid's gaps of these glasses can miss those of real films by about 2 eV either way. Silica's is 9.9 eV against a measured 8.9 (Afanas'ev and Stesmans, 2000), and MgO's barriers on GaN are 2.3 eV for holes and 0.1 for electrons, against a measured 1.2 and 2.8 (Supardan and colleagues, 2019)."], "quench_ps": 14.7, "partly_crystallised": false, "density_g_cm3": 3.737, "optical_permittivity_zz": 4.275, "gap_ev": {"r2scan": 3.786, "hse06": 5.039, "dielectric_dependent_pbe0": 5.653, "dielectric_dependent_pbe0_with_vibrations": 5.457}, "cations": {"Sc": {"anions_around": 6.0, "median_bond_angstrom": 2.117}, "Ti": {"anions_around": 5.25, "median_bond_angstrom": 1.917}}, "largest_force_left_ev_angstrom": 0.026, "structure_from_learned_potential": {"lattice_angstrom": [[10.96, 0.0, 0.0], [0.0, 10.96, 0.0], [0.0, 0.0, 10.96]], "sites_fractional": [["Sc", 0.1143, 0.006, 0.906], ["Sc", 0.707, 0.565, 0.8735], ["Sc", 0.0391, 0.6224, 0.9065], ["Ti", 0.4221, 0.0825, 0.7879], ["O", 0.2641, 0.9852, 0.3611], ["Sc", 0.1589, 0.3834, 0.4622], ["Ti", 0.137, 0.0884, 0.303], ["Sc", 0.3727, 0.5719, 0.4959], ["O", 0.3536, 0.2503, 0.0653], ["O", 0.7186, 0.9596, 0.8688], ["O", 0.066, 0.5224, 0.5325], ["Sc", 0.3538, 0.0639, 0.0678], ["O", 0.4233, 0.4882, 0.1166], ["Sc", 0.2272, 0.6028, 0.2151], ["O", 0.8518, 0.0466, 0.5159], ["O", 0.5423, 0.5464, 0.4686], ["O", 0.8282, 0.719, 0.3194], ["O", 0.0338, 0.3186, 0.719], ["O", 0.962, 0.6357, 0.7294], ["Sc", 0.373, 0.8411, 0.5899], ["O", 0.7148, 0.0682, 0.1024], ["Sc", 0.1369, 0.1756, 0.6716], ["O", 0.5417, 0.4833, 0.8356], ["O", 0.5699, 0.7596, 0.2662], ["O", 0.3499, 0.1652, 0.6239], ["Sc", 0.8391, 0.0417, 0.7129], ["Sc", 0.1432, 0.8263, 0.424], ["Sc", 0.9294, 0.4684, 0.6382], ["O", 0.6694, 0.7132, 0.7746], ["Sc", 0.0103, 0.3802, 0.188], ["Sc", 0.8712, 0.8901, 0.3993], ["O", 0.2166, 0.6678, 0.8398], ["O", 0.8049, 0.4315, 0.7909], ["O", 0.471, 0.0156, 0.2], ["O", 0.8061, 0.3221, 0.5541], ["O", 0.2501, 0.2261, 0.3361], ["Sc", 0.668, 0.6606, 0.3997], ["O", 0.0763, 0.2046, 0.9625], ["O", 0.6703, 0.5392, 0.054], ["Sc", 0.3792, 0.5869, 0.804], ["Sc", 0.05, 0.8062, 0.6958], ["O", 0.4012, 0.6737, 0.6502], ["O", 0.4565, 0.9288, 0.731], ["O", 0.3454, 0.7426, 0.1594], ["Sc", 0.5113, 0.6558, 0.1075], ["Sc", 0.7381, 0.3977, 0.1616], ["O", 0.3312, 0.7489, 0.4241], ["Sc", 0.6632, 0.1232, 0.9425], ["O", 0.5224, 0.2278, 0.8224], ["O", 0.9939, 0.3926, 0.3658], ["Sc", 0.4155, 0.8635, 0.3024], ["O", 0.9771, 0.7848, 0.5136], ["O", 0.8398, 0.8446, 0.1229], ["O", 0.7074, 0.8189, 0.5157], ["O", 0.0495, 0.4461, 0.946], ["Sc", 0.8639, 0.8533, 0.937], ["Sc", 0.8058, 0.6637, 0.1348], ["O", 0.2882, 0.4822, 0.3516], ["O", 0.4718, 0.966, 0.4689], ["O", 0.185, 0.4132, 0.1509], ["O", 0.7447, 0.2696, 0.3133], ["Ti", 0.9776, 0.14, 0.0878], ["Ti", 0.2613, 0.755, 0.9851], ["Sc", 0.413, 0.3342, 0.6918], ["O", 0.8093, 0.5756, 0.5264], ["Sc", 0.4869, 0.3731, 0.9775], ["Sc", 0.6426, 0.3847, 0.4359], ["O", 0.6132, 0.2798, 0.0788], ["O", 0.8628, 0.6643, 0.9574], ["O", 0.2637, 0.9194, 0.9858], ["O", 0.6656, 0.1006, 0.654], ["O", 0.3255, 0.405, 0.8566], ["Sc", 0.8007, 0.7233, 0.6443], ["O", 0.0383, 0.0433, 0.7392], ["Sc", 0.5717, 0.8449, 0.8675], ["Sc", 0.9345, 0.3187, 0.8766], ["O", 0.0329, 0.9565, 0.343], ["Sc", 0.6227, 0.1539, 0.2367], ["O", 0.2992, 0.4258, 0.5892], ["Sc", 0.2036, 0.3449, 0.976], ["O", 0.0528, 0.8292, 0.8865], ["O", 0.4904, 0.028, 0.9404], ["O", 0.2683, 0.1126, 0.8396], ["O", 0.9016, 0.5184, 0.1846], ["Sc", 0.9005, 0.2177, 0.4323], ["O", 0.8845, 0.2872, 0.0703], ["O", 0.1971, 0.8672, 0.602], ["Sc", 0.652, 0.9933, 0.5095], ["O", 0.7008, 0.9982, 0.3306], ["O", 0.1429, 0.6654, 0.0626], ["O", 0.084, 0.1982, 0.499], ["O", 0.4265, 0.708, 0.9365], ["Sc", 0.6937, 0.2819, 0.7], ["O", 0.1551, 0.074, 0.1385], ["O", 0.9882, 0.1822, 0.2562], ["Sc", 0.677, 0.9031, 0.1669], ["O", 0.6826, 0.5056, 0.2947], ["O", 0.6291, 0.7817, 0.0314], ["Sc", 0.3547, 0.3498, 0.2332], ["O", 0.9464, 0.0141, 0.9935], ["O", 0.8766, 0.8655, 0.7296], ["O", 0.5599, 0.3377, 0.5935], ["Sc", 0.9547, 0.5911, 0.3913], ["O", 0.4944, 0.2531, 0.3461], ["O", 0.1035, 0.6765, 0.3208], ["Sc", 0.379, 0.13, 0.4366], ["O", 0.8026, 0.1897, 0.8321]]}, "structure_after_r2scan": {"lattice_angstrom": [[10.969, -0.058, -0.236], [-0.058, 10.89, -0.112], [-0.236, -0.112, 10.942]], "sites_fractional": [["Sc", 0.1106, 0.0186, 0.9292], ["Sc", 0.696, 0.5583, 0.8655], ["Sc", 0.0265, 0.6144, 0.9139], ["Ti", 0.4127, 0.0945, 0.7917], ["O", 0.2687, 0.9814, 0.3652], ["Sc", 0.1584, 0.3849, 0.4558], ["Ti", 0.144, 0.0728, 0.2823], ["Sc", 0.3882, 0.5806, 0.5001], ["O", 0.3543, 0.2529, 0.0699], ["O", 0.7117, 0.9534, 0.8746], ["O", 0.065, 0.5164, 0.5341], ["Sc", 0.3628, 0.0646, 0.0621], ["O", 0.417, 0.4939, 0.1305], ["Sc", 0.2362, 0.5967, 0.2116], ["O", 0.8682, 0.0463, 0.5118], ["O", 0.5598, 0.5645, 0.482], ["O", 0.8316, 0.718, 0.3175], ["O", 0.0469, 0.332, 0.75], ["O", 0.9548, 0.6292, 0.7316], ["Sc", 0.3752, 0.8496, 0.5864], ["O", 0.7393, 0.0834, 0.1029], ["Sc", 0.1439, 0.1906, 0.6899], ["O", 0.5292, 0.4774, 0.8202], ["O", 0.5719, 0.7678, 0.2568], ["O", 0.3453, 0.1752, 0.6335], ["Sc", 0.8579, 0.0384, 0.7063], ["Sc", 0.1456, 0.8163, 0.4237], ["Sc", 0.9391, 0.4606, 0.6431], ["O", 0.6746, 0.7123, 0.7691], ["Sc", 0.0087, 0.3816, 0.1632], ["Sc", 0.8808, 0.8876, 0.3978], ["O", 0.1909, 0.6676, 0.8167], ["O", 0.8005, 0.4258, 0.7908], ["O", 0.4865, 0.0067, 0.1886], ["O", 0.824, 0.3177, 0.56], ["O", 0.2374, 0.2191, 0.3403], ["Sc", 0.6669, 0.6757, 0.3903], ["O", 0.053, 0.2059, 0.9957], ["O", 0.6502, 0.53, 0.0439], ["Sc", 0.3464, 0.5775, 0.7836], ["Sc", 0.0646, 0.7892, 0.7046], ["O", 0.4089, 0.6905, 0.6575], ["O", 0.4525, 0.9446, 0.7297], ["O", 0.3412, 0.7508, 0.158], ["Sc", 0.4962, 0.6622, 0.0998], ["Sc", 0.7281, 0.4004, 0.1654], ["O", 0.3387, 0.7489, 0.4213], ["Sc", 0.6606, 0.1247, 0.9351], ["O", 0.5333, 0.2244, 0.8134], ["O", 0.0023, 0.3864, 0.3492], ["Sc", 0.4145, 0.8666, 0.2974], ["O", 0.9834, 0.7752, 0.5128], ["O", 0.8264, 0.8429, 0.1194], ["O", 0.7191, 0.8222, 0.5114], ["O", 0.0377, 0.4448, 0.9729], ["Sc", 0.8622, 0.8485, 0.9336], ["Sc", 0.794, 0.6624, 0.134], ["O", 0.2978, 0.4779, 0.3614], ["O", 0.4786, 0.9706, 0.4671], ["O", 0.1887, 0.4086, 0.1537], ["O", 0.7425, 0.2807, 0.3209], ["Ti", 0.9075, 0.1334, 0.0944], ["Ti", 0.2474, 0.7574, 0.9694], ["Sc", 0.4385, 0.3475, 0.6951], ["O", 0.809, 0.5614, 0.5187], ["Sc", 0.4807, 0.388, 0.9881], ["Sc", 0.6802, 0.4175, 0.4546], ["O", 0.6011, 0.2747, 0.0847], ["O", 0.8537, 0.6581, 0.9592], ["O", 0.2744, 0.921, 0.9621], ["O", 0.6835, 0.0947, 0.6461], ["O", 0.3204, 0.4033, 0.869], ["Sc", 0.8047, 0.718, 0.6423], ["O", 0.0427, 0.0589, 0.7539], ["Sc", 0.5666, 0.8403, 0.8529], ["Sc", 0.9294, 0.316, 0.8863], ["O", 0.0406, 0.9421, 0.333], ["Sc", 0.6181, 0.1599, 0.2419], ["O", 0.3168, 0.4565, 0.6165], ["Sc", 0.1999, 0.3285, 0.9775], ["O", 0.0574, 0.8263, 0.8994], ["O", 0.494, 0.0364, 0.9391], ["O", 0.264, 0.1359, 0.8586], ["O", 0.8937, 0.5184, 0.1862], ["Sc", 0.9106, 0.2178, 0.4292], ["O", 0.8567, 0.2976, 0.068], ["O", 0.1991, 0.8613, 0.6039], ["Sc", 0.6607, 0.9941, 0.498], ["O", 0.7074, 0.003, 0.3222], ["O", 0.1479, 0.657, 0.0562], ["O", 0.0799, 0.2251, 0.5212], ["O", 0.4023, 0.6927, 0.9298], ["Sc", 0.7043, 0.2721, 0.6939], ["O", 0.1871, 0.051, 0.1314], ["O", 0.9841, 0.1605, 0.2456], ["Sc", 0.6668, 0.9092, 0.155], ["O", 0.6767, 0.5174, 0.2915], ["O", 0.6122, 0.7797, 0.0211], ["Sc", 0.3516, 0.3428, 0.2397], ["O", 0.9428, 0.0062, 0.9961], ["O", 0.8871, 0.862, 0.7312], ["O", 0.5734, 0.337, 0.5827], ["Sc", 0.9561, 0.584, 0.3837], ["O", 0.4798, 0.2323, 0.3383], ["O", 0.1094, 0.6618, 0.3195], ["Sc", 0.3746, 0.1297, 0.4441], ["O", 0.806, 0.1807, 0.8351]]}, "run_times": ["r²SCAN and HSE06 on the channel's crystal in our DFT code (4 atoms): 11 s on 16 vCPUs (Intel Xeon).", "melt and quench of the insulator on the channel with PET-MAD, 10 runs (289 atoms): 601 to 1,512 s each on 16 vCPUs (AMD EPYC, Intel Xeon).", "r²SCAN relaxation of the stack in our DFT code, 10 runs (379 atoms): 376 to 1,057 s each on 16 vCPUs (AMD EPYC, Intel Xeon).", "melt, quench and vibrations of the glass with PET-MAD, on its energy's gradient, 6 runs (107 atoms): 2,995 to 6,033 s each on 4 vCPUs (AMD EPYC).", "r²SCAN relaxation of the glass in our DFT code, 6 runs (107 atoms): 121 to 262 s each on 16 vCPUs (AMD EPYC, Intel Xeon).", "levels of the glass in our DFT code, once with HSE06 and twice with dielectric-dependent PBE0, 6 runs (107 atoms): 258 to 455 s each on 16 vCPUs (AMD EPYC, Intel Xeon)."]}